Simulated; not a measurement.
{"series": "Permittivity and gap: Ruddlesden–Popper A₂ZrO₄, as a (001) film at +2% biaxial strain", "what_changes": "A", "about": "These values are gathered from the members' own records, and the series may have further members that aren't given here. A pair of members is compared in the methods that have both. The methods disagree on it if two put it in opposite orders, each by more than any stated margin, and it's otherwise too close to tell if one is within that margin. Signs are counted likewise. A percentage is null where the mean size is within the margin. Agreement between methods doesn't show that they're right.", "quantities": [{"quantity": "1000 over the static permittivity normal to the film", "methods_and_checks": ["DFT in VASP at 0 K, in small ordered cells, from structures that the learned potential PET-MAD proposed. Each functional has its own relaxations. A ferroelectric cell's permittivity is that of one frozen domain. So a dopant or strain that makes it more polar can lower it here, and yet raise it at room temperature, by bringing the Curie point nearer. No such permittivity has a check against measurements. Of the checks against measurements that bear on such cells, r²SCAN+rVV10 passed 2 and missed 1, as the members' records say."], "members": [{"member": "Ba", "r²SCAN+rVV10": 55.1, "PBEsol": 53.1, "LDA": 56.6}, {"member": "Ca", "r²SCAN+rVV10": 72.3, "PBEsol": 69.2, "LDA": 71.2}, {"member": "Sr", "r²SCAN+rVV10": 73.7, "PBEsol": 71.0, "LDA": 74.7}], "agreement": {"margin": 0.7, "all methods": {"on_each_member's_sign": {"agree": 3, "disagree": 0}, "on_each_pair's_order": {"agree": 3, "disagree": 0}}, "PBEsol against r²SCAN+rVV10": {"on_each_member's_sign": {"agree": 3, "disagree": 0}, "on_each_pair's_order": {"agree": 3, "disagree": 0}, "mean_difference": -2.6, "mean_absolute_difference_as_percent_of_the_mean_size": 3.9, "mean_absolute_difference_in_changes_between_members_as_percent_of_their_mean_size": 5.9}, "LDA against r²SCAN+rVV10": {"on_each_member's_sign": {"agree": 3, "disagree": 0}, "on_each_pair's_order": {"agree": 3, "disagree": 0}, "mean_difference": 0.467, "mean_absolute_difference_as_percent_of_the_mean_size": 1.8, "mean_absolute_difference_in_changes_between_members_as_percent_of_their_mean_size": 14.0}}}, {"quantity": "1000 over the mean static permittivity", "methods_and_checks": ["DFT in VASP at 0 K, in small ordered cells, from structures that the learned potential PET-MAD proposed. Each functional has its own relaxations. A ferroelectric cell's permittivity is that of one frozen domain. So a dopant or strain that makes it more polar can lower it here, and yet raise it at room temperature, by bringing the Curie point nearer. No such permittivity has a check against measurements. Of the checks against measurements that bear on such cells, r²SCAN+rVV10 passed 2 and missed 1, as the members' records say."], "members": [{"member": "Ba", "r²SCAN+rVV10": 19.9, "PBEsol": 22.3, "LDA": 25.2}, {"member": "Ca", "r²SCAN+rVV10": 42.3, "PBEsol": 38.6, "LDA": 43.2}, {"member": "Sr", "r²SCAN+rVV10": 41.8, "PBEsol": 37.9, "LDA": 42.6}], "agreement": {"margin": 0.5, "all methods": {"on_each_member's_sign": {"agree": 3, "disagree": 0}, "on_each_pair's_order": {"agree": 2, "disagree": 0, "too_close_to_tell": 1}}, "PBEsol against r²SCAN+rVV10": {"on_each_member's_sign": {"agree": 3, "disagree": 0}, "on_each_pair's_order": {"agree": 2, "disagree": 0, "too_close_to_tell": 1}, "mean_difference": -1.73, "mean_absolute_difference_as_percent_of_the_mean_size": 9.6, "mean_absolute_difference_in_changes_between_members_as_percent_of_their_mean_size": 28.1}, "LDA against r²SCAN+rVV10": {"on_each_member's_sign": {"agree": 3, "disagree": 0}, "on_each_pair's_order": {"agree": 2, "disagree": 0, "too_close_to_tell": 1}, "mean_difference": 2.33, "mean_absolute_difference_as_percent_of_the_mean_size": 6.7, "mean_absolute_difference_in_changes_between_members_as_percent_of_their_mean_size": 20.1}}}, {"quantity": "the permittivity between fields of ±1 MV/cm normal to the film", "methods_and_checks": ["DFT in VASP at 0 K, in small ordered cells, from structures that the learned potential PET-MAD proposed. Each functional has its own relaxations. For such cells it has no check against measurements."], "members": [{"member": "Ba", "r²SCAN+rVV10": 18.3, "PBEsol": 18.8, "LDA": 17.7}, {"member": "Ca", "r²SCAN+rVV10": 13.8, "PBEsol": 14.4, "LDA": 14.1}, {"member": "Sr", "r²SCAN+rVV10": 13.6, "PBEsol": 14.1, "LDA": 13.4}], "agreement": {"margin": 0.5, "all methods": {"on_each_member's_sign": {"agree": 3, "disagree": 0}, "on_each_pair's_order": {"agree": 2, "disagree": 0, "too_close_to_tell": 1}}, "PBEsol against r²SCAN+rVV10": {"on_each_member's_sign": {"agree": 3, "disagree": 0}, "on_each_pair's_order": {"agree": 2, "disagree": 0, "too_close_to_tell": 1}, "mean_difference": 0.533, "mean_absolute_difference_as_percent_of_the_mean_size": 3.5, "mean_absolute_difference_in_changes_between_members_as_percent_of_their_mean_size": 2.1}, "LDA against r²SCAN+rVV10": {"on_each_member's_sign": {"agree": 3, "disagree": 0}, "on_each_pair's_order": {"agree": 2, "disagree": 0, "too_close_to_tell": 1}, "mean_difference": -0.167, "mean_absolute_difference_as_percent_of_the_mean_size": 2.4, "mean_absolute_difference_in_changes_between_members_as_percent_of_their_mean_size": 19.1}}}, {"quantity": "the gap, in eV", "methods_and_checks": ["DFT in VASP at 0 K, in small ordered cells, from structures that the learned potential PET-MAD proposed. Each functional has its own relaxations, but for the hybrids and any G₀W₀, which are on the r²SCAN+rVV10 structures. Of the checks against measurements that bear on such cells, HSE06 passed 1 and missed none, as the members' records say."], "members": [{"member": "Ba", "r²SCAN+rVV10": 3.46, "PBEsol": 2.92, "LDA": 2.89, "HSE06": 4.5, "dielectric-dependent hybrid": 4.98}, {"member": "Ca", "r²SCAN+rVV10": 4.28, "PBEsol": 3.75, "LDA": 3.75, "HSE06": 5.41, "dielectric-dependent hybrid": 6.07}, {"member": "Sr", "r²SCAN+rVV10": 3.72, "PBEsol": 3.15, "LDA": 3.12, "HSE06": 4.78, "dielectric-dependent hybrid": 5.43}], "agreement": {"margin": 0.02, "all methods": {"on_each_member's_sign": {"agree": 3, "disagree": 0}, "on_each_pair's_order": {"agree": 3, "disagree": 0}}, "PBEsol against r²SCAN+rVV10": {"on_each_member's_sign": {"agree": 3, "disagree": 0}, "on_each_pair's_order": {"agree": 3, "disagree": 0}, "mean_difference": -0.547, "mean_absolute_difference_as_percent_of_the_mean_size": 14.3, "mean_absolute_difference_in_changes_between_members_as_percent_of_their_mean_size": 4.9}, "LDA against r²SCAN+rVV10": {"on_each_member's_sign": {"agree": 3, "disagree": 0}, "on_each_pair's_order": {"agree": 3, "disagree": 0}, "mean_difference": -0.567, "mean_absolute_difference_as_percent_of_the_mean_size": 14.8, "mean_absolute_difference_in_changes_between_members_as_percent_of_their_mean_size": 8.5}, "HSE06 against r²SCAN+rVV10": {"on_each_member's_sign": {"agree": 3, "disagree": 0}, "on_each_pair's_order": {"agree": 3, "disagree": 0}, "mean_difference": 1.08, "mean_absolute_difference_as_percent_of_the_mean_size": 28.2, "mean_absolute_difference_in_changes_between_members_as_percent_of_their_mean_size": 11.0}, "dielectric-dependent hybrid against r²SCAN+rVV10": {"on_each_member's_sign": {"agree": 3, "disagree": 0}, "on_each_pair's_order": {"agree": 3, "disagree": 0}, "mean_difference": 1.67, "mean_absolute_difference_as_percent_of_the_mean_size": 43.8, "mean_absolute_difference_in_changes_between_members_as_percent_of_their_mean_size": 32.9}}}]}